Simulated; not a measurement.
{"formula": "TaNb3Ni2", "space_group": "Fmm2", "property": "plasma frequency and Fermi velocity", "method": {"name": "r²SCAN", "program": "The DFT code and BoltzTraP2 26.3.1", "known_error": "In our tests on 28 metals, its plasma frequencies missed the measured ones by 13% in the median and were mostly too high, most of all in the magnets Fe and FeSn, at 1.7 and 2.6 times the measured."}, "notes": ["BoltzTraP2 interpolated the bands from 911 irreducible k-points. The sums over the Fermi surface are at 300 K, without spin–orbit coupling. The plasma frequency is Drude's, unscreened. All electrons are taken to have one mean free path λ, which isn't calculated. Correlations that make electrons heavier are left out."], "values": {"plasma_frequency_eV": 3.8, "rms_fermi_velocity_1e5_m_per_s": 2.81, "resistivity_times_mean_free_path_1e-16_ohm_m2": 10.2, "lowest_plasma_frequency_eV": 3.43, "highest_plasma_frequency_eV": 4.29, "resistivity_times_mean_free_path_along_best_axis_1e-16_ohm_m2": 8.45, "resistivity_times_mean_free_path_along_worst_axis_1e-16_ohm_m2": 12.1}, "structure": {"cell": {"a": 4.855, "b": 8.721, "c": 8.816}, "sites": [["Ta", "4a", 0, 0, 0], ["Nb", "4a", 0, 0, 0.3176], ["Nb", "8c", 0, 0.158, 0.6598], ["Ni", "8b", 0.25, 0.25, 0.4097]], "relaxed_in": "r²SCAN", "starting_structure": "a calculated one, made by putting other elements into a structure from the Materials Project or the Crystallography Open Database and relaxing it with the learned potential PET-OMat"}, "ground_state": {"method": "r²SCAN", "program": "dft", "energy_above_hull_meV_per_atom": 1, "magnetic_order": "none"}, "notes_on_the_results": {"notes": ["The plasma frequency is 4.29 eV along a, 3.64 along c and 3.43 along b, with a root mean square of 3.80. On their own k-mesh, these sums have 1.09 states per eV and atom at the Fermi level.", "The resistivity times λ is 8.45 × 10⁻¹⁶ Ω m² along a, 10.7 along c and 12.1 along b, with a harmonic mean of 10.2."]}, "run_times": {"this_property": ["r²SCAN single point with band energies, 3 runs (6 atoms, 8×8×8 k-mesh): from 20 s (bands at 136 k-points) to 33 s (bands at 320 k-points) on 4 vCPUs (AMD EPYC), summing to 83 s.", "r²SCAN single point with band energies, 2 runs (6 atoms, 8×8×8 k-mesh): 18 s (bands at 428 k-points) and 25 s (bands at 911 k-points) on 16 vCPUs (AMD EPYC).", "BoltzTraP2, band interpolation and Boltzmann transport, 3 runs (6 atoms, 5 bands): from 3 s (136 irreducible k-points) to 7 s (911 irreducible k-points) on 4 vCPUs, summing to 14 s.", "Together these used 18 vCPU-minutes."]}}